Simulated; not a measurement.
{"formula": "Mg2IrZn6", "space_group": "P4_2/mnm", "property": "electric field gradients and quadrupole couplings", "method": {"name": "r²SCAN", "program": "dft", "known_error": "These runs use's own PAW data, which differ from the ground state's."}, "notes": ["The gradients are for atoms at rest. Vzz is the tensor's principal value of largest size. A coupling is the size of eQVzz/h, for the isotope's tabulated quadrupole moment Q (Stone, IAEA, INDC(NDS)-0833, 2021). A site's number counts its element's sites in the structure's order.", "Spin–orbit coupling is left out, which can move the gradients at and beside Ir. In our tests it moved some heavy elements' by next to nothing, and Bi's in Bi₂Se₃ by over half."], "caution": "Some of these results are doubtful; see the notes after them.", "values": {"sites": {"Mg": {"Vzz_1e21_V_per_m2": 0.82, "asymmetry": 0.8, "isotope": "25Mg", "quadrupole_coupling_size_MHz": 3.96, "highest_NQR_line_MHz": 1.08}, "Ir": {"Vzz_1e21_V_per_m2": -3.37, "asymmetry": 0.66, "Vzz_axis": "at right angles to c", "isotope": "191Ir", "quadrupole_coupling_size_MHz": 66.5, "highest_NQR_line_MHz": 35.6}, "Zn1": {"Vzz_1e21_V_per_m2": 2.78, "asymmetry": 0.39, "isotope": "67Zn", "quadrupole_coupling_size_MHz": 8.19, "highest_NQR_line_MHz": 2.39}, "Zn2": {"Vzz_1e21_V_per_m2": -2.0, "asymmetry": 0.71, "isotope": "67Zn", "quadrupole_coupling_size_MHz": 5.9, "highest_NQR_line_MHz": 1.64}}}, "structure": {"cell": {"a": 8.264, "c": 3.878}, "sites": [["Mg", "4f", 0.3378, 0.3378, 0], ["Ir", "2a", 0, 0, 0], ["Zn", "4g", 0.3363, 0.6637, 0], ["Zn", "8i", 0.0045, 0.664, 0]], "relaxed_in": "r²SCAN", "starting_structure": "a calculated one from the Alexandria database"}, "ground_state": {"method": "r²SCAN", "program": "dft", "energy_above_hull_meV_per_atom": 118, "magnetic_order": "none"}, "notes_on_the_results": {"notes": ["At Ir, a coarser mesh of k-points changes the gradient by 21%.", "By Löwdin's projections in the DFT code, Ir's d orbitals hold 8.71 electrons, and dxy + dx²−y² − (dxz + dyz)/2 − dz² is +0.11, with z along the axis of Vzz. These counts move charge from anions to cations, so they compare only between sites with like neighbours, and to about 0.03 electron. A positive imbalance makes Vzz more positive, but uneven p orbitals, which aren't counted, often outweigh it.", "The gradient at Ir is less sure than the known error says.", "At Mg, Zn1 and Zn2, a coarser mesh of k-points may change the gradient by up to a quarter, or by 0.04 × 10²¹ V/m² where it is small.", "Where the asymmetry is near 1, Vzz's sign and axis say little."]}, "run_times": {"this_property": ["r²SCAN single point with electric field gradients (18 atoms, 704 k-points): 46 s on 4 vCPUs (Intel Xeon).", "r²SCAN single point with electric field gradients on a coarser k-mesh as a check (18 atoms, 350 k-points): 62 s on 4 vCPUs (Intel Xeon).", "r²SCAN single point (18 atoms, 350 k-points): 53 s on 4 vCPUs (Intel Xeon).", "Together these used 11 vCPU-minutes."]}}